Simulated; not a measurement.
{"formula": "BaPd4Si2", "space_group": "P4_2/mnm", "property": "optical response and colour of a metal", "method": {"name": "r²SCAN", "program": "dft", "known_error": "In our tests on 21 metals, its reflectance near 633 nm missed the measured one by 4 percentage points in the median, but by 19 to 28 in copper, TiN and AuAl₂, and in an earlier test by 38 in VN."}, "notes": ["The spectrum is that of independent particles, without local fields or spin–orbit coupling. The free electrons' damping isn't calculated, but taken as 0.1 eV. The transitions between bands are smeared by 0.1 eV, and their lifetimes, which would smooth peaks and dips, are left out.", "A reflectance is a flat surface's at normal incidence, and the colour is that of its mirror reflection in daylight. They and ε are means over polarisations. The film is free-standing and has that mean ε, and the sunlight is AM1.5G. The sphere is far smaller than the wavelength, and a value for a range is a mean over photon energy.", "The lowest plasmon is taken as the first energy at which ε₁ rises through zero with an ε₂ under 2, or under 5 if that zero is sharp. The strongest peak of energy loss can lie far higher. Over 8 eV ε₁ often grazes zero, so the plasmon can be many eV wide, and another zero could have counted. Its energy hasn't been tested against measurement."], "values": {"unscreened_plasma_energy_of_free_electrons_eV": 3.92, "least_unscreened_plasma_energy_over_polarisations_eV": 3.39, "polarisation_of_plasmon_and_onset": "along c", "lowest_plasmon_eV": 15.29, "interband_onset_eV": null, "reflectance_percent": {"450 nm": 51, "550 nm": 50, "633 nm": 55, "650 nm": 57}, "permittivity_at_633_nm": {"ε1": -5.4, "ε2": 14}, "interband_ε2": {"0.5 eV": 53, "0.75 eV": 47, "1 eV": 25, "1.25 eV": 31, "1.5 eV": 24, "2 eV": 14, "3 eV": 8.6, "5 eV": 6.0}, "plasmonic_quality_−ε1/ε2_at_633_nm": 0.38, "colour_CIELAB": {"L*": 77, "a*": 2, "b*": 1, "C*": 2}, "sunlight_absorbed_by_an_opaque_piece_percent": 41, "daylight_through_a_10_nm_film_percent": 33, "width_of_hyperbolic_range_eV": 0.0, "absorption_of_a_small_sphere_in_water_um2_per_um3": {"400 to 700 nm": 21, "700 to 1350 nm": 5.9}, "mean_interband_ε2_from_800_to_2500_nm": 35}, "structure": {"cell": {"a": 8.18, "c": 3.732}, "sites": [["Ba", "2a", 0, 0, 0], ["Pd", "8i", 0.1674, 0.5848, 0], ["Si", "4f", 0.271, 0.271, 0]], "relaxed_in": "r²SCAN", "starting_structure": "a guess, made by putting other elements into a known structure and scaling its cell"}, "ground_state": {"method": "r²SCAN", "program": "dft", "energy_above_hull_meV_per_atom": 131, "magnetic_order": "none"}, "notes_on_the_results": {"notes": ["The free electrons' plasma energy is 3.92 eV (3.4 across c and 4.8 along c). The plasmon is given for light polarised along c, where the crystal conducts best. That polarisation's ε₁ first rises through zero at 5.07 eV, but with an ε₂ of 5.4 that is too damped to count as a plasmon. The lowest zero that is sharp, or has little loss, is the plasmon at 15.29 eV.", "For light polarised along c, the ε₂ of the transitions between bands is already over 1 at 0.3 eV, the lowest energy that is looked at, so no onset is given. A clear window, in which it stays under 1 just above the plasmon, is looked for only where the plasmon lies under 5 eV.", "At 633 nm, by axis, ε is −2.1 + 12i across c and −12 + 18i along c. Depending on the polarisation, it reflects 49% across c and 68% along c, a contrast of 18 points by the unrounded values.", "The absorption of a small sphere of it in water has no strong, clear peak between 0.5 and 5 eV, but rises to 67 μm² per μm³ by 5 eV. The sphere's plasmon needs ε₁ near −3.5 and a small ε₂.", "From 4.12 eV to 5.06 eV, ε₁ is negative for one polarisation and positive for another, and that is the widest of several such stretches. But to count as hyperbolic it has to be larger in size than ε₂ in both, and no such range is 0.05 eV wide. Within that stretch it comes nearest at 4.50 eV, where ε is 0.54 + 6.4i across c and −0.47 + 5.7i along c."]}, "run_times": {"this_property": ["r²SCAN single point with independent-particle optics (14 atoms, 252 k-points, 63-point k-mesh for the optics, 217 bands, k·p interpolation between the k-points): 3.2 min on 4 vCPUs (AMD EPYC)."]}}